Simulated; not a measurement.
{"title": "Diffusion of Mo through TaC, by Ta vacancies", "series": ["Guests in TaC, on the Ta site", "Mo in conducting carbides, on a metal's site"], "method": "Plane-wave PAW DFT in our DFT code, in a neutral periodic cell of the ideal crystal, of fixed size, at 0 K, with no zero-point energy or spin–orbit coupling. The learned potential PET-OMat-S 1.0 proposed starting structures, and gives none of the values. r²SCAN relaxed them with quicker settings: a 2×2×2 k-mesh, a smearing of 0.2 eV, coarser grids, larger cores for a host's late metals, and plane waves that fade out around 390 eV. r²SCAN's energies are single points at those structures, on a 5×5×5 mesh (interpolated from a coarser one) with that cutoff at 450 eV and a search for lower electronic and magnetic states, and are extrapolated from a smearing of 0.1 eV to none. PBEsol, RPBE and optB86b-vdW gave single points on the coarse mesh, with spin only where r²SCAN has moments and with those structures stretched to each one's own lattice, and take r²SCAN's correction for the mesh. HSE06 did likewise at r²SCAN's lattice, for r²SCAN's lowest form and highest saddle alone, though a hybrid on so coarse a mesh is unreliable in a conductor. Tantalum has 13 valence electrons.", "search": "The potential found 12 forms and tried 90 paths between them. r²SCAN then made 18 relaxations, screened the saddles that could matter by single points, and made 10 climbing-image elastic bands, from bent starts. No saddle's vibrations were calculated. The search allows one vacancy, within 5.7 Å of the guest, and at most one host atom on a wrong site, so it leaves out clusters of vacancies. This is diffusion through the perfect lattice, while in a real film grain boundaries are often much faster.", "definitions": "The migration barrier is the highest saddle of the lowest path found on which the guest can travel without end, over the defect's lowest form. The pair has to travel as a whole, so the vacancy must also get round the guest, or leave it and come back. A binding energy is positive where the two attract. The activation energies are the highest saddle over the lone guest on its site, with and without the cost of making the vacancy, and hold at low temperature while few guests are paired. But where a vacancy costs less than the binding energy, most guests on these sites are paired in equilibrium, so the one with equilibrium vacancies counts from the pair, and equals the migration barrier. Clusters aren't allowed for. A guest that prefers another sort of site has to pay that difference too. A removed host atom goes to a reservoir at either of two limits. Each is where the host meets that pure element (body-centred cubic Ta; diamond) or, if that comes first, where the other element's vacancies cost nothing. Each method has its own limits, which are named as in r²SCAN. These are outer bounds, which ignore antisites, the host's other compounds and any that the guest would form. A relaxation volume is by how much the defect would swell a free crystal, and directions are on the conventional cell's three axes.", "known_errors": "Against measurements, the main method's activation energies with equilibrium vacancies, taken at a pure element's chemical potential or midway between the two and not at these records' narrower limits, were 51% off on average (2.25 eV, and at worst 101% too high, for Mo in MoSi₂) for 10 cases in TiC, ZrC, NbC, NiAl, MoSi₂, TiSi₂, CoSi₂ and TiN, and 9 were too high. That misses our mark for the values. The other functionals erred alike. The cell's size and the search's limits explain a part. The rest, which wasn't tested, is probably that real samples are off stoichiometry, and diffuse by clusters of defects or along boundaries. So diffusion in a real film may be many decades faster. The barrier wasn't checked apart from the other terms. In tests, a final mesh 1.6 times as dense moved 9 barriers by 0.01 eV on average (0.4% of their size, and 0.03 eV at most), and 21 vacancies' formation energies by 0.03 eV on average (1.4% of their size, and 0.13 eV at most). Cells of twice the size moved 14 barriers by 0.09 eV on average (3.0% of their size, and 0.39 eV at most), and 12 vacancies' formation energies by 0.07 eV on average (2.3% of their size, and 0.29 eV at most). VASP in our DFT code's place moved 7 barriers by 0.01 eV on average (0.3% of their size, and 0.02 eV at most), and 4 vacancies' formation energies by 0.01 eV on average (0.3% of their size, and 0.02 eV at most). The search can miss a lower path or form. Of 53 routes that a test searched again, twice as hard and with other potentials, 4 ended with a saddle or a resting form over 0.1 eV lower, and 2 with one that much higher, by up to 23% of the barrier. Binding energies are less sure in proportion. The denser mesh moved 7 of them by 0.03 eV on average (9% of their size, and 0.06 eV at most), and the larger cells moved 10 by 0.04 eV (10%, and 0.14 eV at most).", "doubts": ["Some of these results are doubtful; see the notes after them."], "host": {"name": "TaC", "structure": "rock salt", "space_group": "Fm-3m (225)", "r²SCAN lattice constants, Å": [4.462, 4.462, 4.462], "r²SCAN bulk modulus, GPa": 336, "supercell": "128 sites, at least 12.62 Å from their images", "formation energy, eV per atom": {"r²SCAN": -0.74, "PBEsol": -0.68, "RPBE": -0.65, "optB86b-vdW": -0.7}, "r²SCAN mean Bader charges, e": {"Ta": 2.01, "C": -2.01}, "r²SCAN chemical potentials, in eV from the pure elements'": {"Ta-rich (where C vacancies cost nothing)": {"Ta": -0.85, "C": -0.63}, "C-rich": {"Ta": -1.48, "C": 0.0}}}, "values": {"migration barrier, eV": {"r²SCAN": 4.98, "PBEsol": 5.28, "RPBE": 4.85, "optB86b-vdW": 5.1, "HSE06": 5.17}, "vacancy's formation energy, eV": {"against pure Ta": {"r²SCAN": 3.47, "PBEsol": 4.18, "RPBE": 3.37, "optB86b-vdW": 3.87}, "Ta-rich (where C vacancies cost nothing)": {"r²SCAN": 2.63, "PBEsol": 3.24, "RPBE": 2.48, "optB86b-vdW": 3.07}, "C-rich": {"r²SCAN": 2.0, "PBEsol": 2.81, "RPBE": 2.07, "optB86b-vdW": 2.48}}, "activation energy with equilibrium vacancies, eV": {"Ta-rich (where C vacancies cost nothing)": {"r²SCAN": 7.47, "PBEsol": 8.41, "RPBE": 7.21, "optB86b-vdW": 8.06}, "C-rich": {"r²SCAN": 6.84, "PBEsol": 7.98, "RPBE": 6.8, "optB86b-vdW": 7.46}}, "binding energy of the lowest pair, eV": {"r²SCAN": 0.14, "PBEsol": 0.11, "RPBE": 0.12, "optB86b-vdW": 0.11}, "activation energy at a fixed concentration of vacancies, eV": {"r²SCAN": 4.84, "PBEsol": 5.17, "RPBE": 4.73, "optB86b-vdW": 4.99}, "r²SCAN binding energy of a pair 5.46 Å apart, partly with the quicker settings, eV": 0.02, "the path's highest hop that moves the guest": {"in which": "the guest moves 2.89 Å", "its top over the lowest pair, eV": {"r²SCAN": 4.64, "PBEsol": 4.83, "RPBE": 4.45, "optB86b-vdW": 4.68}}, "directions": "That barrier is for travel in all three dimensions.", "agreement": "r²SCAN, PBEsol, RPBE and optB86b-vdW put the migration barrier from 4.85 to 5.28 eV, a spread of 9% of r²SCAN's value."}, "rates": {"about": "Each is log₁₀ of a rate in s⁻¹, as ν exp(−E/kT) with that functional's energy. ν is 3.7 THz, the frequency in a sine-shaped well of the limiting hop's r²SCAN height, length and mass. That leaves out the entropy and the number of equivalent hops, which can add two or more decades, and an error of 0.1 eV is 0.75 decades at 400 °C.", "one pair's passages over the highest saddle": {"100 °C": {"r²SCAN": -54.6, "PBEsol": -58.7, "RPBE": -52.9, "optB86b-vdW": -56.3}, "400 °C": {"r²SCAN": -24.7, "PBEsol": -27.0, "RPBE": -23.7, "optB86b-vdW": -25.6}, "800 °C": {"r²SCAN": -10.8, "PBEsol": -12.2, "RPBE": -10.2, "optB86b-vdW": -11.4}}}, "the lowest form, in r²SCAN": {"form": "The guest is on a site of Ta, 0.1 Å from its centre. Empty site: Ta (4.6 Å from the guest).", "guest's nearest atoms' distances, Å": {"C": [2.19, 2.23, 2.24, 2.26, 2.26, 2.29]}, "guest's Bader charge, e": 1.34, "guest's Bader volume, Å³": 11.7, "guest's moment, μB": 0.0, "relaxation volume, Å³": -3.4, "atoms around the guest (x y z from it, Å)": "C -2.19 -0.02 -0.01; C 0.11 2.23 -0.01; C 0.11 -0.02 2.23; C 0.11 -0.02 -2.25; C 0.11 -2.26 -0.01; C 2.29 -0.02 -0.01; Ta -2.10 2.17 -0.01; Ta -2.10 -0.02 2.18; Ta -2.11 -0.02 -2.20; Ta -2.11 -2.21 -0.02; Ta 0.10 2.20 2.21; Ta 0.10 2.20 -2.24; Ta 0.10 -2.25 2.21; Ta 0.10 -2.24 -2.23; Ta 2.37 2.14 -0.01; Ta 2.36 -0.02 2.14; Ta 2.37 -0.02 -2.17; Ta 2.37 -2.18 -0.02"}, "the highest saddle, in r²SCAN": {"on a hop in which": "an atom of Ta moves 2.98 Å", "that atom's nearest atoms' distances, Å": {"C": [1.97, 1.99, 2.17, 2.19]}, "guest's nearest atoms' distances, Å": {"C": [2.1, 2.11, 2.12, 2.36, 2.37, 2.49], "Ta": [2.64]}, "guest's Bader charge, e": 1.26, "guest's Bader volume, Å³": 11.5, "guest's moment, μB": 0.0, "relaxation volume, Å³": 4.8, "atoms around the guest (x y z from it, Å)": "C 0.19 -2.08 -0.19; C -2.10 0.19 -0.19; C 0.19 0.19 2.10; C 0.31 0.29 -2.33; C 2.34 0.27 -0.30; C -0.05 2.49 0.05; Ta 1.30 1.92 -1.26; Ta -2.03 0.18 2.03; Ta 0.20 -2.05 2.05; Ta -2.05 -2.06 -0.20; Ta 2.43 -1.98 -0.20; Ta 0.20 -2.00 -2.43; Ta 2.42 0.27 2.01; Ta -2.01 0.28 -2.42; Ta 0.23 2.44 2.09; Ta -2.10 2.45 -0.24"}, "path": {"about": "Energies here are r²SCAN's with the quicker settings, over form A, which is the lowest with the final ones. These hops can be repeated without end, and each round advances the guest by 1.58 Å along [1 0 1] on average.", "forms": {"A": {"energy, eV": 0.0, "form": "The guest is on a site of Ta, 0.1 Å from its centre. Empty site: Ta (4.6 Å from the guest)."}, "B": {"energy, eV": 0.18, "form": "The guest is on a site of Ta, 0.14 Å from its centre. Empty site: Ta (3.0 Å from the guest)."}}, "hops": [{"from": "B", "to": "B", "in which": "an atom of Ta moves 2.98 Å", "top, eV": 4.78}, {"from": "B", "to": "B", "in which": "the guest moves 2.89 Å", "top, eV": 4.53}]}, "notes_on_the_results": {"doubts": ["The search stopped with hops still untried that might give a lower path."]}, "run_times": ["r²SCAN relaxation of the perfect supercell, in our DFT code (128 atoms): 65 s on 16 vCPUs (AMD EPYC).", "r²SCAN single points at the full cutoff, on the fine mesh with a search for lower electronic states, and on the coarse mesh, in our DFT code, 6 runs (127 to 128 atoms): 529 to 1,531 s each on 16 vCPUs (AMD EPYC).", "single points in PBEsol, RPBE, optB86b-vdW, in our DFT code, 4 runs (127 to 128 atoms): 109 to 1,607 s each on 8 vCPUs (AMD EPYC).", "relaxations of a reference crystal or molecule in each functional, in our DFT code, 8 runs (1 to 8 atoms): 5 to 21 s each on 8 vCPUs (AMD EPYC).", "a search for forms and paths with the learned potential PET-OMat-S 1.0, which only proposes structures (127 atoms): 741 s on 8 vCPUs (Intel Xeon).", "a stretch of the search for the lowest path, which is many r²SCAN relaxations and elastic bands, in our DFT code, 5 runs (127 atoms): 2,088 to 3,779 s each on 16 vCPUs (AMD EPYC, Intel Xeon).", "single points in HSE06, in our DFT code (127 atoms): 46 s on one H200.", "a search for single sites' forms with the learned potential PET-OMat-S 1.0, which only proposes structures, 2 runs (127 to 128 atoms): 58 to 352 s each on 4 vCPUs (Intel Xeon).", "r²SCAN relaxations of one site, in our DFT code, 2 runs (127 to 128 atoms): 190 to 320 s each on 8 vCPUs (AMD EPYC)."]}